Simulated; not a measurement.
{"formula": "Li4Ca3Mn2N6", "space_group": "C2/m", "property": "refractive index and optical absorption", "method": {"name": "r²SCAN by independent particles, moved to HSE06's gap, without excitons, local fields, phonons or spin–orbit coupling", "program": "dft", "known_error": "We have no test on magnets, and in our tests on 54 other crystals with direct gaps over 1.2 eV, it missed the refractive index measured below the gap by 3% on average."}, "notes": ["HSE06 can hold up moments and open a false gap in a compound that is really a metal, as many with one d electron or a mixed valence are.", "The onsets share the error of HSE06's gap. In our tests on 44 magnetic insulators of 3d metals, HSE06 missed the measured gap, mostly an edge of absorption, by 0.7 eV on average, and was usually too wide.", "The remaining notes are on the crystal's structure and ground state.", "r²SCAN can choose the wrong magnetic order, or give one to a crystal that really has none."], "caution": "Some of these results are doubtful; see the notes after them.", "structure": {"cell": {"a": 5.855, "b": 9.729, "c": 5.982, "beta": 90.3}, "sites": [["Li", "8j", 0.1369, 0.3295, 0.872], ["Ca", "2a", 0, 0, 0], ["Ca", "4h", 0, 0.1782, 0.5], ["Mn", "4i", 0.3835, 0, 0.6626], ["N", "4i", 0.2884, 0, 0.3567], ["N", "8j", 0.2155, 0.3473, 0.2082]], "relaxed_in": "r²SCAN", "starting_structure": "a calculated one from the Open Quantum Materials Database"}, "values": {"refractive_index_at_long_wavelengths": 2.97, "electronic_permittivity": 8.8, "refractive_index_at_589_nm": 2.69, "refractive_index_at_589_nm_by_polarisation": {"at 36° from c": 2.39, "at 44° from a": 2.45, "at 26° from b": 3.3}, "birefringence_at_long_wavelengths": 0.945, "birefringence_at_589_nm": 0.915, "abbe_number": null, "onset_of_direct_absorption_at_1_per_μm_eV": 1.31, "onset_above_band_gap_eV": 0.1, "onset_of_direct_absorption_at_10_per_μm_eV": 1.33, "direct_absorption_at_589_nm_per_μm": 18, "efficiency_of_an_ideal_solar_cell_0.5_μm_thick_by_direct_absorption_percent": 29.9}, "ground_state": {"method": "r²SCAN", "program": "dft", "energy_above_hull_meV_per_atom": 35, "magnetic_order": "antiferromagnetic"}, "notes_on_the_results": {"notes": ["Every transition is moved up by 0.88 eV, which makes the least direct gap 1.31 eV, as in HSE06. The band gap in HSE06 is 1.21 eV, and without phonons nothing is absorbed between the two.", "The transition across r²SCAN's least direct gap is weak: its Kane energy 2|p|²/m is 0.27 eV, as a mean over polarisations. No transition at that point up to 3.0 eV higher has a mean Kane energy of 1 eV. But absorption is strong just above that gap, so the transition across the least direct gap doesn't describe the edge.", "Some polarisation reaches 1 per μm at 1.31 eV, and at 1.62 eV all of them do, a spread of 0.31 eV. The first polarisation lies at 42° from c and the last at 46° from a, 88° apart.", "Up to 8 eV, the mean ε₂, smoothed by 0.1 eV, has peaks of 10 at 1.5 eV, 5.6 at 2.4 eV and 6.7 at 6.8 eV.", "Light of 589 nm lies above the direct gap, so the index there is the real part of a complex one, which we haven't tested and which can change fast with the wavelength. The mean index doesn't rise from 656 nm to 486, where it is 2.78 and 2.18, so it has no Abbe number.", "Sunlight (AM1.5G) offers 39.5 mA/cm² above the band gap of 1.21 eV, of which a film 500 nm thick on a mirror, with no reflection at its front, absorbs 35.6 by direct transitions. With only the radiative loss of a perfect absorber with that gap, a film's efficiency would be 29.9%. That is as uncertain as the absorption near the edge.", "The shift exceeds the gap that it corrects, so the strength of the absorption near the edge is uncertain. Where that absorption is strong, the index is uncertain too, even at long wavelengths. In a magnet one shift for all transitions is crude, and those within an ion's own shell, which colour many such crystals, are missing.", "The remaining notes are on the crystal's structure and ground state.", "Without a U, the gap in r²SCAN of a compound with moments on an open d shell can be several times too narrow."]}, "run_times": {"this_property": ["HSE06 single point with band energies (30 atoms, 24 k-points, bands at 7 k-points, spin-polarised): 69 s on 16 vCPUs (Intel Xeon).", "r²SCAN single point with independent-particle optics (30 atoms, 120 k-points, 231 bands, k·p interpolation between the k-points, spin-polarised): 3.1 min on 16 vCPUs (Intel Xeon).", "r²SCAN single point with independent-particle optics (30 atoms, 120 k-points, 1 k-point for the optics, 84 empty bands, spin-polarised): 59 s on 16 vCPUs (Intel Xeon).", "Together these used 84 vCPU-minutes."]}}